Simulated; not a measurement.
{"formula": "Ni9Ga2Sn", "space_group": "P4/mmm", "property": "magnetic ground state among collinear orders", "method": {"name": "r²SCAN", "program": "dft", "known_error": "On metals of V to Ni other than oxides and halides in our tests, it told rightly whether a magnet has a net moment or is an antiferromagnet in 82 of 96, made strong magnets' net moments 14% too large on average, and gave moments to 13 of 22 that have no magnetic order. Its competing phases and elements may have used any of our builds. Put on one zero, their energies agreed within 0.13 meV per atom in nine of ten, but about one magnetic run in fifty ended in another state."}, "notes": ["The moments are spins alone, and a site's is that within a sphere whose radius is about 0.4 of its atom's shortest bond.", "A label such as Ni1 counts that element's sites, in the structure's order.", "The values with spin–orbit coupling rest on a further run, with no atom moved and the spins started along c. All the others leave it out.", "Moments that are too large can reverse the polarisation's sign, as they do in iron.", "In our tests r²SCAN made most magnetic metals' net moments too large, a few by over half. A weak moment can be several times too large, and even a large one may not be real."], "caution": "Some of these results are doubtful; see the notes after them.", "values": {"magnetic_order": "ferromagnetic", "kind_of_order_is_decided_in_this_method": false, "net_moment_μB_per_formula_unit": 2.19, "magnetisation_T": 0.18, "site_moments_μB": {"Ni1": 0.07, "Ni2": 0.39, "Ni3": 0.41, "Ni4": 0.24}, "spin_polarisation_at_fermi_level_percent": -65, "with_spin_orbit": {"sizes_of_spin_moments_μB": {"Ni": {"from": 0.09, "to": 0.42}}, "net_spin_moment_μB_per_formula_unit": 2.32}, "without_it_on_the_same_k_points": {"sizes_of_spin_moments_μB": {"Ni": {"from": 0.09, "to": 0.43}}, "net_spin_moment_μB_per_formula_unit": 2.34}, "list_of_orders": [{"order": "parallel spins", "energy_meV_per_magnetic_atom": 0}, {"order": "spins opposed in none of the Ni2–Ni3 pairs at 2.50 Å, none of the Ni3–Ni3 pairs at 3.46 Å and all of the Ni4–Ni4 pairs at 3.80 Å", "energy_meV_per_magnetic_atom": 0.6}, {"order": "spins opposed in all of the Ni3–Ni3 pairs at 3.46 Å and all of the Ni4–Ni4 pairs at 3.80 Å (0.4 μB on only 3/4 of the Ni)", "energy_meV_per_magnetic_atom": 11.0}]}, "structure": {"cell": {"a": 3.605, "c": 10.695}, "sites": [["Ni", "1a", 0, 0, 0], ["Ni", "2e", 0, 0.5, 0.5], ["Ni", "2g", 0, 0, 0.3382], ["Ni", "4i", 0, 0.5, 0.1778], ["Ga", "2h", 0.5, 0.5, 0.3387], ["Sn", "1c", 0.5, 0.5, 0]], "relaxed_in": "r²SCAN", "starting_structure": "a calculated one from the Alexandria database"}, "ground_state": {"method": "r²SCAN", "program": "dft", "energy_above_hull_meV_per_atom": 9}, "notes_on_the_results": {"notes": ["By their coarse meshes of k-points, the list's energies can be several meV off.", "The polarisation is averaged over about 0.1 eV, and is negative since it favours the minority spin.", "The magnetic order is undecided, since the lowest states are too close to rank with confidence. One of them has opposed spins and no net moment, and the values are for another. DFT often gives a metal weak moments that the real one lacks, so this one's may not be real.", "This is the lowest state found from 56 collinear starts. The list's distances and energies, per magnetic atom, are from rougher runs with fewer k-points, on the structure relaxed from parallel spins. With the full k-points, and relaxed only where that promised a gain, the best other state lies within 0.1 meV per magnetic atom of it. The list leaves out further states, from +11.9 up. The atoms that count as magnetic here are 8/9 of the Ni."]}}